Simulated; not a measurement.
{"material": "amorphous Zr₇₉Nb₂₁ oxide", "family": "amorphous high-κ oxides", "design": {"base": "Zr", "second": "Nb", "second_percent": 21, "third": null, "third_percent": 0, "fourth": null, "fourth_percent": 0, "nitrogen": 0}, "nominal_atomic_percent": {"Nb": 6.76, "O": 67.79, "Zr": 25.44}, "method": "One cell of this glass, which learned potentials quenched from the melt and DFT then relaxed. One cell's values scatter about the glass's. Springs kept the hot anions from pairing. So fast a quench leaves more disorder than a real glass has, and the composition may really crystallise or unmix. VASP then calculated the cells in r²SCAN+rVV10 at one k-point, without spin. A cell counts as relaxed if no force is over 0.15 eV/Å. A learned potential proposes how the ions follow a strain or a field, and directions in which it slides are pinned. That can leave one cell's modulus a fifth too high. The moduli are Voigt's averages, an upper bound. Neighbours are counted within 1.32 times the cation's usual distance to its three nearest anions, and their means are over the cations. The mean bond length averages each kind of bond's median. The formation energy is from the elements' crystals and molecules, whose runs had their own cutoff and k-meshes, with no correction. The electrons' responses are plain r²SCAN's. The spectrum is of independent electrons on a finer mesh, with the empty bands raised by HSE06's shift. Tauc's line is fitted where α is 30,000 to 200,000 per cm, and no gap is given where it ends well below the cells' lowest transitions. The index is at 633 nm, from ε∞ in a finite field, with that spectrum's dispersion.", "check_against_measurements": {"summary": "Against measurements on dense films and bulk glasses of oxides and oxynitrides, this method's mean error, and its root-mean-square error in a change, were: density 1% low and 5% (45 cases); Young's modulus 18% low and 21% (29 cases); index 1% high and 3% (34 cases); dielectric constant κ 3% low and 37% (76 cases); Tauc gap 13% low and 23% (31 cases, and 1 with no value). Over amorphous materials of all sorts, they were 1% high and 2% for 50 bond lengths, and 1% high and 13% for 53 coordination numbers. No formation energy or thermal conductivity was compared.", "properties": {"density": {"bar": "met", "least_change_taken_as_resolved": "12%"}, "Young's modulus": {"bar": "missed, with an error in a change of 21% (23% among films), against a bar of 11% and 64% for predicting no change", "least_change_taken_as_resolved": "26%"}, "refractive index": {"bar": "missed, with an error in a change of 4.1% among films, against a bar of 3.5% and 19% for predicting no change", "least_change_taken_as_resolved": "7%"}, "dielectric constant κ": {"bar": "missed, with an error in a change of 37% (45% among films), against a bar of 15% and 90% for predicting no change", "least_change_taken_as_resolved": "57%"}, "Tauc gap": {"bar": "missed, with an error in a change of 23%, against a bar of 9% and 39% for predicting no change", "least_change_taken_as_resolved": "26%"}, "mean bond length": {"bar": "missed, with an error in a change of 2.7% among films, against a bar of 2% and 22% for predicting no change", "least_change_taken_as_resolved": "4%"}, "mean coordination number": {"bar": "missed, with an error in a change of 13% (15% among films), against a bar of 10% and 69% for predicting no change", "least_change_taken_as_resolved": "17%"}}}, "known_limit": "In the comparison with measurements, five of nine films with much La or Zr had a calculated κ of 1.6 to 1.8 times the measured one, though two of LaLuO₃ had a third too little. So a rise in κ that comes from adding either may not be real.", "atoms_in_the_cell": {"Nb": 6, "O": 67, "Zr": 26}, "density_g_per_cm3": 5.416, "youngs_modulus_gpa": 133.583, "mean_coordination": 6.5, "mean_bond_length_angstrom": 2.109, "formation_energy_ev_per_atom": -3.501, "bulk_modulus_gpa": 121.633, "shear_modulus_gpa": 50.717, "failures": [], "structure_from_the_learned_potential": {"cubic_cell_side_angstrom": 10.704, "positions_angstrom": {"Nb": [[0.223, 10.263, 0.77], [6.238, 6.098, 0.33], [0.032, 5.745, 0.097], [3.649, 8.263, 7.206], [6.043, 9.739, 0.249], [1.17, 8.282, 9.147]], "O": [[1.674, 6.767, 10.481], [3.237, 7.986, 9.156], [6.495, 10.214, 1.92], [8.462, 0.55, 8.753], [6.063, 9.056, 4.505], [8.257, 6.91, 3.494], [9.113, 3.02, 9.005], [5.435, 7.872, 0.683], [10.161, 1.432, 0.165], [1.467, 3.267, 3.308], [6.224, 4.0, 6.759], [6.51, 3.198, 9.19], [3.689, 4.049, 8.897], [5.042, 9.347, 7.559], [7.316, 8.929, 9.742], [3.555, 1.111, 8.117], [0.352, 8.99, 2.369], [4.052, 1.596, 2.965], [2.546, 7.123, 2.412], [4.54, 2.77, 0.859], [8.911, 1.292, 4.871], [6.823, 5.914, 9.283], [10.164, 4.754, 3.868], [7.707, 3.56, 3.642], [7.891, 6.834, 0.949], [1.21, 6.986, 4.71], [6.144, 0.568, 9.772], [9.039, 10.064, 1.175], [6.241, 1.326, 6.913], [5.258, 3.364, 4.418], [6.572, 4.679, 1.583], [1.125, 4.405, 9.675], [7.345, 8.06, 7.399], [9.924, 1.979, 2.852], [1.34, 0.667, 1.842], [8.757, 3.337, 6.312], [1.519, 4.72, 1.338], [9.634, 8.1, 5.473], [10.384, 6.407, 1.981], [1.813, 9.19, 0.247], [3.232, 4.903, 4.216], [0.594, 4.563, 6.194], [1.965, 9.296, 7.52], [1.4, 6.488, 7.839], [3.508, 3.489, 6.483], [4.16, 10.032, 0.215], [3.472, 8.827, 5.294], [10.645, 0.361, 7.044], [7.917, 10.026, 6.16], [9.398, 5.577, 9.473], [2.15, 2.276, 0.274], [9.668, 4.184, 1.028], [3.988, 6.439, 6.884], [1.321, 2.033, 5.409], [10.258, 8.097, 7.984], [6.278, 6.344, 5.115], [4.274, 5.762, 0.488], [1.09, 10.108, 4.908], [8.793, 6.007, 7.082], [3.449, 9.734, 2.695], [6.467, 1.17, 3.846], [7.371, 1.949, 1.398], [3.66, 0.881, 5.409], [8.713, 9.571, 3.643], [10.141, 7.817, 10.478], [1.268, 2.343, 7.978], [0.331, 10.203, 9.503]], "Zr": [[8.547, 7.411, 8.908], [8.004, 4.367, 7.981], [7.702, 1.923, 10.094], [3.305, 7.816, 0.667], [4.754, 10.39, 4.13], [4.873, 5.176, 5.582], [8.268, 0.689, 2.874], [0.444, 2.773, 1.465], [10.308, 2.962, 4.827], [3.302, 0.89, 1.219], [10.66, 6.592, 6.401], [5.865, 2.859, 2.48], [7.085, 2.489, 5.435], [3.072, 2.741, 4.525], [10.381, 1.377, 8.756], [9.825, 10.122, 5.468], [9.202, 8.143, 2.145], [1.883, 4.332, 7.762], [1.964, 8.703, 3.805], [6.953, 10.129, 7.843], [4.85, 2.535, 7.935], [3.103, 4.107, 0.059], [8.558, 5.099, 2.606], [1.477, 5.476, 3.31], [7.508, 7.949, 5.284], [2.074, 0.644, 6.78]]}}, "structure_relaxed_by_dft": {"cubic_cell_side_angstrom": 10.705, "positions_angstrom": {"Nb": [[0.183, 10.247, 0.748], [6.226, 6.104, 0.325], [0.027, 5.766, 0.094], [3.653, 8.224, 7.205], [6.041, 9.764, 0.275], [1.186, 8.308, 9.14]], "O": [[1.674, 6.767, 10.472], [3.244, 7.997, 9.166], [6.422, 10.21, 1.989], [8.482, 0.574, 8.732], [6.052, 9.017, 4.532], [8.252, 6.893, 3.494], [9.156, 3.041, 9.006], [5.432, 7.887, 0.675], [10.108, 1.434, 0.157], [1.52, 3.239, 3.262], [6.236, 3.989, 6.777], [6.565, 3.207, 9.218], [3.703, 4.053, 8.909], [5.042, 9.32, 7.547], [7.308, 8.958, 9.752], [3.587, 1.111, 8.137], [0.345, 8.979, 2.334], [4.066, 1.575, 2.935], [2.527, 7.096, 2.409], [4.504, 2.81, 0.861], [8.907, 1.297, 4.899], [6.807, 5.932, 9.278], [10.18, 4.704, 3.837], [7.707, 3.533, 3.642], [7.875, 6.877, 0.912], [1.162, 6.979, 4.683], [6.178, 0.597, 9.815], [8.999, 10.068, 1.174], [6.239, 1.322, 6.924], [5.259, 3.359, 4.413], [6.566, 4.695, 1.594], [1.12, 4.438, 9.645], [7.356, 8.071, 7.418], [9.93, 1.955, 2.865], [1.322, 0.651, 1.796], [8.775, 3.337, 6.325], [1.468, 4.726, 1.329], [9.623, 8.098, 5.486], [10.347, 6.395, 1.967], [1.809, 9.19, 0.227], [3.221, 4.9, 4.25], [0.607, 4.574, 6.182], [1.981, 9.312, 7.534], [1.435, 6.535, 7.821], [3.536, 3.459, 6.488], [4.165, 10.052, 0.19], [3.441, 8.779, 5.311], [10.675, 0.395, 7.032], [7.905, 10.027, 6.16], [9.384, 5.596, 9.475], [2.11, 2.301, 0.245], [9.632, 4.17, 1.008], [3.976, 6.377, 6.931], [1.35, 2.031, 5.4], [10.253, 8.11, 7.996], [6.283, 6.316, 5.136], [4.268, 5.782, 0.487], [1.066, 10.092, 4.879], [8.8, 6.017, 7.073], [3.446, 9.701, 2.672], [6.465, 1.163, 3.878], [7.356, 1.926, 1.417], [3.67, 0.842, 5.375], [8.72, 9.571, 3.652], [10.153, 7.855, 10.498], [1.319, 2.363, 7.962], [0.351, 10.238, 9.491]], "Zr": [[8.532, 7.438, 8.938], [8.021, 4.379, 7.992], [7.773, 1.925, 10.122], [3.309, 7.829, 0.682], [4.794, 10.378, 4.084], [4.863, 5.153, 5.601], [8.261, 0.687, 2.903], [0.419, 2.767, 1.468], [10.326, 2.947, 4.857], [3.282, 0.912, 1.183], [10.659, 6.607, 6.408], [5.871, 2.867, 2.476], [7.092, 2.489, 5.447], [3.096, 2.718, 4.502], [10.412, 1.415, 8.736], [9.817, 10.124, 5.496], [9.188, 8.141, 2.151], [1.921, 4.351, 7.744], [1.96, 8.693, 3.799], [6.943, 10.146, 7.847], [4.887, 2.546, 7.98], [3.07, 4.138, 0.061], [8.561, 5.08, 2.605], [1.484, 5.46, 3.321], [7.507, 7.919, 5.305], [2.117, 0.648, 6.782]]}}, "run_times": ["melt and quench on the learned potential PET-MAD-S 1.6 (with VASP's single points, to correct its pressure), 6 runs (96 to 103 atoms): 2,955 to 6,597 s each on 4 vCPUs (AMD EPYC, Intel Xeon).", "r²SCAN+rVV10 relaxation in VASP, 6 runs (96 to 103 atoms): 347 to 979 s each on 16 vCPUs (AMD EPYC, Intel Xeon).", "r²SCAN response to a field in VASP, 4 runs (96 to 103 atoms): 2,160 to 2,934 s each on 16 vCPUs (AMD EPYC).", "r²SCAN+rVV10 force constants in VASP, 4 runs (96 to 103 atoms): 561 to 659 s each on 16 vCPUs (AMD EPYC).", "r²SCAN+rVV10 elastic constants in VASP, 6 runs (96 to 103 atoms): 706 to 2,052 s each on 16 vCPUs (AMD EPYC, Intel Xeon).", "HSE06 levels in VASP, 4 runs (96 to 103 atoms): 186 to 424 s each on 16 vCPUs (AMD EPYC, Intel Xeon).", "r²SCAN optical spectrum in VASP, 4 runs (96 to 103 atoms): 902 to 1,196 s each on 16 vCPUs (AMD EPYC, Intel Xeon)."]}